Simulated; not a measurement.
{"formula": "MgTiO3", "space_group": "R-3", "property": "phonon spectrum", "method": {"name": "harmonic phonons by finite displacements in r²SCAN", "program": "The DFT code for the forces and phonopy 4.13 for the interpolation, with our own scripts for the force constants and sums", "known_error": "In our tests of r²SCAN on insulators without moments, the highest optical frequency at Γ, without any longitudinal shift, was typically 1.3% from the measured one (91 crystals) and the entropy at 298 K 1.2% (62), with nine in ten within about 6 and 4%, but one soft polar mode was 30% too low."}, "notes": ["The force constants are from frozen waves at 4 distinct wavevectors, on a superlattice that is at least 10 Å across.", "The LO–TO splitting is from Born charges and ε∞ found by perturbation theory with r²SCAN.", "The optical frequencies at Γ are without the shift of the longitudinal modes.", "The sums over the modes are given whether or not the crystal survives to each temperature, and leave out anharmonicity and thermal expansion.", "An instability between the calculated wavevectors could be missed, as could a weak one to a uniform strain.", "The Debye temperature is that of a Debye spectrum with the same mean frequency, and can lie far from the usual one, which rests on the sound waves.", "The dispersion's lines are in the reciprocal axes of the conventional cell, and run from Γ up to the wave that doubles the primitive cell. A point with * is interpolated, which is least sure for the lowest branches, and can make a real mode imaginary. At ζ = 0 the longitudinal modes have their shift for that direction.", "Wavevectors q are in the reciprocal axes of the conventional cell.", "The remaining notes are on the crystal's structure and ground state.", "In a wide-gap oxide of Ti, V, Nb, Ta, Mo or W, the gap in r²SCAN is typically 0 to 15% below the measured edge of absorption, by our tests."], "values": {"has_imaginary_modes": false, "highest_frequency_cm-1": 815, "optical_frequencies_at_gamma_cm-1": [227, 269, 269, 287, 287, 307, 310, 324, 324, 326, 326, 353, 353, 398, 410, 446, 446, 487, 487, 494, 506, 553, 553, 648, 648, 713, 717], "highest_longitudinal_frequency_at_gamma_cm-1": 815, "frequencies_at_zone_boundary_cm-1": {"q = (0, 1/2, 1)": [133, 185, 199, 206, 224, 257, 258, 268, 285, 300, 300, 317, 346, 351, 371, 379, 400, 409, 420, 436, 466, 477, 522, 535, 613, 631, 652, 690, 740, 763], "q = (1/2, 0, 1/2)": [134, 166, 166, 200, 213, 230, 288, 288, 296, 316, 317, 333, 337, 352, 359, 380, 390, 418, 439, 448, 450, 488, 492, 534, 584, 604, 677, 693, 745, 786], "q = (0, 0, 3/2)": [141, 141, 189, 189, 224, 226, 279, 282, 282, 316, 329, 329, 370, 370, 376, 376, 376, 411, 411, 440, 491, 491, 515, 603, 603, 605, 605, 614, 726, 785]}, "dispersion_cm-1": {"(ζ, 0, 0)": {"ζ = 0": [0, 0, 0, 227, 269, 287, 287, 287, 307, 310, 324, 324, 326, 353, 353, 393, 398, 410, 446, 487, 487, 494, 496, 506, 553, 648, 648, 713, 717, 815], "ζ = 3/4*": [114, 155, 190, 205, 225, 239, 266, 285, 295, 309, 316, 329, 347, 353, 363, 375, 395, 411, 440, 450, 467, 484, 518, 559, 587, 604, 655, 667, 729, 783], "ζ = 3/2": [133, 185, 199, 206, 224, 257, 258, 268, 285, 300, 300, 317, 346, 351, 371, 379, 400, 409, 420, 436, 466, 477, 522, 535, 613, 631, 652, 690, 740, 763]}, "(ζ, ζ, 0)": {"ζ = 0": [0, 0, 0, 227, 269, 287, 287, 287, 307, 310, 324, 324, 326, 353, 353, 393, 398, 410, 446, 487, 487, 494, 496, 506, 553, 648, 648, 713, 717, 815], "ζ = 1/3*": [144, 182, 185, 197, 216, 228, 266, 287, 289, 307, 320, 346, 350, 358, 368, 368, 387, 409, 418, 431, 461, 486, 498, 527, 594, 626, 668, 702, 753, 760], "ζ = 1/2": [133, 185, 199, 206, 224, 257, 258, 268, 285, 300, 300, 317, 346, 351, 371, 379, 400, 409, 420, 436, 466, 477, 522, 535, 613, 631, 652, 690, 740, 763]}, "(0, 0, ζ)": {"ζ = 0": [0, 0, 0, 227, 269, 269, 287, 287, 307, 324, 324, 326, 326, 353, 353, 382, 398, 439, 446, 446, 487, 487, 494, 553, 553, 623, 648, 648, 717, 785], "ζ = 3/4*": [86, 86, 148, 224, 230, 230, 287, 290, 290, 320, 320, 347, 347, 365, 371, 371, 381, 429, 429, 437, 490, 490, 508, 569, 569, 618, 636, 636, 722, 785], "ζ = 3/2": [141, 141, 189, 189, 224, 226, 279, 282, 282, 316, 329, 329, 370, 370, 376, 376, 376, 411, 411, 440, 491, 491, 515, 603, 603, 605, 605, 614, 726, 785]}}, "density_of_states": {"bin_width_cm-1": 50, "percent_of_modes": [0, 1, 4, 6, 9, 11, 14, 12, 10, 8, 5, 3, 5, 5, 4, 3, 0]}, "mean_frequency_cm-1": 404, "mean_frequency_by_element_cm-1": {"Mg": 317, "Ti": 333, "O": 456}, "debye_temperature_of_the_mean_frequency_K": 775, "widest_gap_cm-1": 0, "zero_point_energy_meV_per_atom": 75.1, "vibrational_free_energy_meV_per_atom": {"50 K": 75, "100 K": 74, "200 K": 69, "298 K": 57, "600 K": -14, "1000 K": -162}, "vibrational_entropy_J_per_K_mol_atoms": {"50 K": 0.3, "100 K": 2.1, "200 K": 8.4, "298 K": 14.8, "600 K": 29.4, "1000 K": 41.4}, "isochoric_heat_capacity_J_per_K_mol_atoms": {"50 K": 1.0, "100 K": 5.1, "200 K": 13.5, "298 K": 18.1, "600 K": 22.8, "1000 K": 24.1}, "isochoric_specific_heat_at_298_K_J_per_g_K": 0.754, "mean_on_site_force_constant_N_per_m": {"Mg": 159, "Ti": 405, "O": 223}, "rms_displacement_along_one_axis_at_298_K_Å": {"Mg": 0.072, "Ti": 0.061, "O": 0.07}, "rms_displacement_along_one_axis_at_0_K_Å": {"Mg": 0.05, "Ti": 0.038, "O": 0.053}, "rms_displacement_by_axis_at_298_K_Å": {"Mg": {"c": 0.073, "perpendicular to c": 0.071}, "Ti": {"c": 0.061, "perpendicular to c": 0.061}, "O": {"c": 0.073, "perpendicular to c": 0.069}}}, "measured": ["The measured heat capacity is 18.61 J/(K·mol of atoms), at 298 K (assessed by Robie and Hemingway, U.S. Geological Survey Bulletin 2131, 1995).", "The measured standard entropy is 14.93 J/(K·mol of atoms), at 298.15 K, by adiabatic calorimetry (Robie et al., Journal of Chemical Thermodynamics, 1989).", "The measured highest Raman-active phonon that isn't an LO mode is 714 cm⁻¹, at room temperature, by Raman spectroscopy, on a polycrystal (Okada et al., American Mineralogist, 2008).", "A measured heat capacity is at constant pressure, and so tends to lie above one at constant volume. It also includes any share of the spins and of the conduction electrons.", "A measured entropy includes any share of the spins and of the conduction electrons, and what expansion adds, which a value at a fixed volume leaves out.", "A measured frequency includes anharmonicity, which a harmonic one leaves out, and a mode that the measurement doesn't see can lie higher.", "Measured: Debye temperature 687 K (from elastic constants, from the density and sound velocities measured by Liebermann).", "Measured: heat capacity 91.19 J/(mol K) (298 K).", "Measured: heat capacity 91.88 J/(mol K), or 18.38 J/(K·mol of atoms) (298 K).", "Measured: heat capacity 91.88 J/(mol K) (298 K).", "Measured: standard entropy 74.6 J/(mol K) (geikelite, 298.15 K).", "Measured: standard entropy 74.52 J/(mol K) (298 K)."], "structure": {"cell": {"a": 5.054, "c": 13.879}, "sites": [["Mg", "6c", 0, 0, 0.1454], ["Ti", "6c", 0, 0, 0.356], ["O", "18f", 0.0177, 0.3717, 0.92]], "relaxed_in": "r²SCAN", "starting_structure": "a measured one from the Crystallography Open Database"}, "ground_state": {"method": "r²SCAN", "program": "dft", "energy_above_hull_meV_per_atom": 0, "magnetic_order": "none"}, "notes_on_the_results": {"notes": ["The zone's boundary is listed only where a wave doubles the cell. The softest mode there has 75% of its kinetic energy on Ti and 17% on O. Ti moves furthest.", "The spectrum has no gap wider than 6 cm⁻¹."]}, "run_times": {"this_property": ["r²SCAN single point, 48 runs: from 7 s (10 atoms, 128 k-points) to 61 s (20 atoms, 64 k-points) on 4 vCPUs (Intel Xeon), summing to 27 min.", "r²SCAN DFPT permittivity and Born charges with their ground state (10 atoms, 98 k-points): 93 s on 16 vCPUs (Intel Xeon).", "phonopy, phonon spectrum and thermal properties from given force constants (10 atoms): 5 s on 4 vCPUs (AMD EPYC).", "phonopy, phonon density of states from given force constants (10 atoms): 3 s on 4 vCPUs (AMD EPYC).", "phonopy, phonon dispersion from given force constants (10 atoms): 1 s on 4 vCPUs (AMD EPYC).", "Together these used 2.2 vCPU-hours."]}}